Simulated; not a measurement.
{"material": "Ta(110) on CaO(001) (rock salt structure)", "family": "metal films on oxides and halides", "design": {"metal": "Ta(110)", "substrate": "CaO(001)"}, "interface": "Ta(110) on CaO(001) (rock salt structure)", "metal_structure": "bcc", "model": "A clean film on a clean face, at 0 K. It is strained to a common cell with at least six of its atoms to a layer, and never to a smaller one or a multiple of that, even where the two lattices match, so it usually meets the face at many different sites. The work of adhesion is the work to part them, or twice the metal's surface energy if that is less. The contact angle follows from it by the Young–Dupré equation.", "method": "r²SCAN+rVV10 with PAW at 450 eV, in the DFT code. The learned potential PET-MAD searched for the face's reconstruction and the film's placing, and DFT relaxed the lowest that it found, with the ceramic's lower half held and the film's outer layers rigid. There is no dipole correction. Each material's crystal and surface energy, and an insulator's band edges, were calculated once beforehand, and aren't among this design's timed runs.", "check_against_measurements": {"summary": "The work of adhesion was compared with published wetting, mostly read at second hand (Harding 1970, Ogino 1973, Li 1992, Gladkikh 2015, and others). Nearly all is of liquid drops, whose works were divided by 0.78, the median ratio of the liquids' measured tensions to the calculated surface energies. On 46 pairs, changes were 0.73 J/m² off, against 0.84 for predicting none, but changes of substrate alone were no better than predicting none, and Fe, Co and Ni on silica came out about 1 J/m² too low. So the least change is supported only for a change of metal. A single contact angle, fitted to all pairs, does better, at 0.60. Pairs that reacted in the laboratory were left out, though some are allowed here, such as Ti on MgO. The angle was not scored, and the height and the barrier are unchecked. Three pairs that were found later, on Y₂O₃ and BaTiO₃, were missed by 0.4 to 0.6 J/m², and leave those figures nearly as they are. Only 16 of the listed crystals were compared, so the rest are unchecked, as are films of Sb, Bi and compounds.", "properties": {"work of adhesion": {"bar": "missed, with an error in a change of 0.73 J/m² where at most 0.45 was allowed, and 73% of signs right where 80% were needed", "least_change_taken_as_resolved": "0.8 J/m²"}}, "failed": {"a work of adhesion's change between two substrates": "an error in a change of 0.68 J/m², against a bar of 0.45 and 0.60 for predicting no change"}}, "work_of_adhesion_J_per_m2": 1.27, "work_to_part_J_per_m2": 1.27, "work_to_part_before_sides_relax_J_per_m2": 2.65, "work_to_part_by_PET_MAD_J_per_m2": 1.06, "given_back_as_sides_relax_J_per_m2": {"film": 0.92, "ceramic": 0.47}, "contact_angle_degrees": 124, "metal_surface_energy_J_per_m2": 2.86, "ceramic_surface_energy_mean_of_both_faces_J_per_m2": 0.93, "first_layer_above_highest_ceramic_atom_angstrom": 2.5, "first_layer_to_nearest_ceramic_atom": {"Ta–Ca": {"least_angstrom": 2.99, "mean_angstrom": 3.13, "film_atoms": 6, "film_atoms_near_the_least": 5, "near_means_within_angstrom": 0.35}, "Ta–O": {"least_angstrom": 2.12, "mean_angstrom": 2.95, "film_atoms": 6, "film_atoms_near_the_least": 3, "near_means_within_angstrom": 0.35}}, "in_the_top_angstrom_of_a_cell_of_the_bare_face": "1 Ca and 1 O", "area_angstrom2": 45.7, "film_principal_strains": [0.0256, -0.033], "angle_as_laid_between_film_shortest_in_plane_bond_and_face_shortest_repeat_degrees": 11.3, "k_mesh": [5, 3, 1], "electron_barrier_with_HSE06_edges_eV": 1.19, "ceramic_HSE06_gap_on_its_mesh_eV": 5.31, "barrier_range_over_the_middle_atoms_eV": 1.01, "barrier_definition": "The bulk's HSE06 conduction edge, lined up on the electrostatic potential at the slab's middle atoms, less the slab's r²SCAN+rVV10 Fermi level. The range is the span of those atoms' line-ups. That span is between single sites of a thin, relaxed slab, and isn't the mean's error. In 173 test designs the innermost atoms alone moved the mean by at most about 0.25 eV.", "bulk_HSE06_and_r2SCAN_edges_seconds_on_16_CPUs": 8, "structure_relaxed_by_PET_MAD": {"cell_angstrom": [[3.38, 3.38, 0.0], [-6.76, 6.76, 0.0], [0.0, 0.0, 28.081]], "elements": ["Ca", "Ca", "Ca", "Ca", "O", "O", "O", "O", "Ca", "Ca", "Ca", "Ca", "O", "O", "O", "O", "Ca", "Ca", "Ca", "Ca", "O", "O", "O", "O", "Ca", "Ca", "Ca", "Ca", "O", "O", "O", "O", "Ta", "Ta", "Ta", "Ta", "Ta", "Ta", "Ta", "Ta", "Ta", "Ta", "Ta", "Ta", "Ta", "Ta", "Ta", "Ta", "Ta", "Ta", "Ta", "Ta", "Ta", "Ta", "Ta", "Ta"], "positions_angstrom": [[-1.69, 5.069, 5.5], [-1.69, 8.449, 5.5], [-5.07, 8.449, 5.5], [1.69, 5.069, 5.5], [-3.38, 6.759, 5.522], [-3.38, 10.139, 5.522], [0.0, 3.379, 5.522], [-0.0, 6.759, 5.522], [-3.38, 3.38, 7.859], [-3.38, 6.76, 7.859], [0.0, 0.0, 7.859], [-0.0, 3.38, 7.859], [-1.69, 5.07, 7.859], [-5.07, 5.07, 7.859], [1.69, 1.69, 7.859], [-1.69, 1.69, 7.859], [-1.689, 5.07, 10.245], [-5.046, 5.048, 10.237], [1.692, 1.69, 10.223], [-1.709, 1.711, 10.236], [-3.415, 6.797, 10.313], [3.38, 3.381, 10.284], [0.038, 3.343, 10.314], [0.001, 6.761, 10.298], [-3.376, 3.377, 12.869], [-3.315, 6.699, 12.717], [-6.753, 6.76, 12.6], [-0.056, 3.44, 12.718], [-1.684, 5.07, 12.45], [-5.15, 5.157, 12.95], [-5.063, 8.451, 12.915], [-1.597, 1.604, 12.951], [-4.701, 11.468, 15.053], [-3.99, 14.141, 15.755], [-6.75, 13.52, 15.895], [-6.13, 16.279, 15.754], [-8.805, 15.572, 15.055], [-1.682, 11.826, 15.01], [-3.38, 10.134, 17.661], [-2.744, 12.879, 17.789], [-5.551, 12.31, 17.922], [-5.065, 15.205, 17.986], [-7.963, 14.721, 17.92], [-7.393, 17.528, 17.785], [-4.508, 11.258, 20.251], [-3.944, 14.075, 20.251], [-6.761, 13.512, 20.251], [-6.198, 16.328, 20.251], [-9.014, 15.765, 20.251], [-1.691, 11.822, 20.251], [-3.381, 10.132, 22.581], [-2.818, 12.948, 22.581], [-5.634, 12.385, 22.581], [-5.071, 15.201, 22.581], [-7.888, 14.638, 22.581], [-7.324, 17.455, 22.581]]}, "structure_relaxed_by_DFT": {"cell_angstrom": [[3.38, 3.38, 0.0], [-6.76, 6.76, 0.0], [0.0, 0.0, 28.081]], "elements": ["Ca", "Ca", "Ca", "Ca", "O", "O", "O", "O", "Ca", "Ca", "Ca", "Ca", "O", "O", "O", "O", "Ca", "Ca", "Ca", "Ca", "O", "O", "O", "O", "Ca", "Ca", "Ca", "Ca", "O", "O", "O", "O", "Ta", "Ta", "Ta", "Ta", "Ta", "Ta", "Ta", "Ta", "Ta", "Ta", "Ta", "Ta", "Ta", "Ta", "Ta", "Ta", "Ta", "Ta", "Ta", "Ta", "Ta", "Ta", "Ta", "Ta"], "positions_angstrom": [[-1.69, 5.069, 5.5], [-1.69, 8.449, 5.5], [-5.07, 8.449, 5.5], [1.69, 5.069, 5.5], [-3.38, 6.759, 5.522], [-3.38, 10.139, 5.522], [0.0, 3.379, 5.522], [0.0, 6.759, 5.522], [-3.38, 3.38, 7.859], [-3.38, 6.76, 7.859], [0.0, 0.0, 7.859], [0.0, 3.38, 7.859], [-1.69, 5.07, 7.859], [-5.07, 5.07, 7.859], [1.69, 1.69, 7.859], [-1.69, 1.69, 7.859], [-1.689, 5.069, 10.22], [-5.047, 5.047, 10.252], [1.69, 1.689, 10.242], [-1.712, 1.712, 10.253], [-3.412, 6.792, 10.291], [3.38, 3.379, 10.258], [0.033, 3.347, 10.291], [0.0, 6.759, 10.262], [-3.379, 3.379, 12.815], [-3.304, 6.683, 12.689], [-6.759, 6.758, 12.546], [-0.075, 3.454, 12.69], [-1.69, 5.069, 12.396], [-5.161, 5.16, 12.882], [-5.069, 8.448, 12.85], [-1.597, 1.596, 12.883], [-4.682, 11.441, 15.021], [-3.961, 14.1, 15.73], [-6.758, 13.517, 15.804], [-6.175, 16.314, 15.73], [-8.835, 15.594, 15.021], [-1.689, 11.827, 14.969], [-3.379, 10.136, 17.576], [-2.74, 12.877, 17.734], [-5.566, 12.324, 17.844], [-5.068, 15.206, 17.919], [-7.951, 14.709, 17.844], [-7.398, 17.535, 17.733], [-4.506, 11.263, 20.133], [-3.942, 14.079, 20.133], [-6.759, 13.516, 20.133], [-6.195, 16.332, 20.133], [-9.012, 15.769, 20.133], [-1.689, 11.826, 20.133], [-3.379, 10.136, 22.463], [-2.816, 12.953, 22.463], [-5.632, 12.389, 22.463], [-5.069, 15.206, 22.463], [-7.885, 14.643, 22.463], [-7.322, 17.459, 22.463]]}, "notes_on_the_results": {"warnings": ["The ceramic's top, from which the height is taken, is at its highest O, and 0.26 Å above the bare face's. Of the atoms in its outer 1 Å, 3 of 4 O have risen by 0.25 to 0.29 Å, 1 of 4 Ca has risen by 0.20 Å and 1 of 4 O has sunk by 0.20 Å. The rest have kept their heights within 0.1 Å."]}, "run_times": ["search of a film's placings with PET-MAD (56 atoms): 43 s on 16 vCPUs (AMD EPYC).", "r²SCAN+rVV10 relaxation of a slab, 5 runs (24 to 56 atoms): 41 to 120 s each on 16 vCPUs (AMD EPYC, Intel Xeon).", "r²SCAN+rVV10 levels of a slab (56 atoms): 27 s on 16 vCPUs (AMD EPYC)."]}